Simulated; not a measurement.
{"formula": "ZnSiN2", "space_group": "Pna2_1", "property": "point defect", "of": {"defect": "N on Si's site"}, "method": {"name": "HSE06 supercell at one k-point, with the atoms relaxed from where r²SCAN left them after a search in PBEsol, and corrected for its size, with r²SCAN's changes of energy in a larger supercell of 160 atoms", "program": "VASP 6.6.1, with our DFT code for the band gap and the permittivities, and pydefect 0.10.1 for the correction", "known_error": "This sort of defect wasn't checked systematically, but donors' levels deeper than 0.1 eV were 0.3 eV from measured ones on average, and anion vacancies' 0.5 eV; those tests had no larger supercell and no relaxation in the hybrid."}, "notes": ["Charges from +1 to −3 were calculated, in a supercell of 64 atoms whose images lie 9.6 Å apart. There, at one mean-value k-point, away from Γ, VASP relaxed 31 defect structures with PBEsol, and then, with r²SCAN, the best at each charge that the defect held. A relaxation stops, often at its first step in the second functional, once it is predicted to gain under 4 meV more in the first or 8 meV in the second, and that gain is counted. One that runs out of steps may have up to 50 meV left. The size correction (after Kumagai and Oba) uses a static permittivity of 9.0 to 9.8 by axis.", "Only the nearest neighbours are listed, so longer bonds may be left out.", "The remaining notes are on the crystal's structure and ground state.", "The gap in r²SCAN is typically 20 to 30% too narrow, by our tests."], "caution": "Some of these results are doubtful; see the notes after them.", "structure": {"cell": {"a": 5.235, "b": 6.254, "c": 5.022}, "sites": [["Zn", "4a", 0.0836, 0.1245, 0], ["Si", "4a", 0.0727, 0.6251, 0.001], ["N", "4a", 0.0555, 0.5988, 0.3469], ["N", "4a", 0.1077, 0.1519, 0.4055]], "relaxed_in": "r²SCAN", "starting_structure": "a calculated one from the Materials Project"}, "values": {"host_band_gap_eV": 4.83, "stable_charges": null, "transition_levels": [{"charges": "+1/0", "above_valence_band_eV": 2.29, "below_conduction_band_eV": 2.55}, {"charges": "0/-1", "above_valence_band_eV": 3.13, "below_conduction_band_eV": 1.7}, {"charges": "-1/-2", "above_valence_band_eV": 4.08, "below_conduction_band_eV": 0.76}, {"charges": "-2/-3", "above_valence_band_eV": 4.61, "below_conduction_band_eV": 0.23}], "capture_of_a_carrier": {"charge_before": 1, "captures": "electron", "zero_phonon_line_eV": 2.55, "relaxation_energy_eV": 2.46, "mean_phonon_energy_meV": 38, "huang_rhys_factor": 64.1, "classical_barrier_to_nonradiative_capture_eV": 0.0, "emission_peak_if_radiative_eV": null, "emission_width_at_300_K_eV": null}}, "ground_state": {"method": "r²SCAN", "program": "our DFT code", "energy_above_hull_meV_per_atom": 0, "magnetic_order": "none"}, "notes_on_the_results": {"notes": ["VASP then relaxed the perfect cell and five of the defect's structures in HSE06, on the same lattice. The perfect cell's atoms moved by up to 0.01 Å, which gained 0.01 eV, and the defect's structures were given the same moves beforehand. The valence-band top is the perfect cell's highest level, moved by r²SCAN's step from its k-point to the true top. The gap of 4.83 eV is HSE06's by our DFT code on r²SCAN's structure, less the 0.02 eV by which relaxing narrowed it at the cell's k-point.", "The study in r²SCAN has these doubts. A separate search, for the crystal's doping limits, found this defect lower in the first supercell, with a formation energy at the valence-band top of 5.76 eV at a charge of +2. So which charges are stable isn't settled, nor is any level or energy that this undercuts. The hybrid started only from its structures, so a level beside a charge of +2 isn't settled here either.", "With r²SCAN, VASP also relaxed the states that are stable or nearly so in a larger supercell, of 160 atoms whose images lie 12.5 Å apart, and corrected them likewise. That changed their energies by −0.07 eV at +1, −0.03 eV at 0, 0.00 eV at −1, −0.06 eV at −2 and −0.18 eV at −3. HSE06 wasn't run in that cell, and its energies at those charges are given the same changes. A still larger cell might move a level by up to as much again, either way.", "As the Fermi level rises through the gap, the defect's charge seems to go from +1 to 0, then −1, then −2, then −3. (+1/0) lies 2.29 eV above the valence-band top and 2.55 eV below the conduction-band bottom. (0/−1) lies 3.13 eV above the valence-band top and 1.70 eV below the conduction-band bottom. (−1/−2) lies 4.08 eV above the valence-band top and 0.76 eV below the conduction-band bottom. (−2/−3) lies 4.61 eV above the valence-band top and 0.23 eV below the conduction-band bottom.", "Counting from the valence-band top, the study from r²SCAN's energies, in HSE06's gap of 4.85 eV on r²SCAN's structure, has (+1/0) at 2.16 eV; (0/−1) at 3.24 eV; (−1/−2) at 3.90 eV; (−2/−3) at 4.65 eV.", "At a charge of +1, it has 4 N at 1.49 to 1.54 Å, where Si had 4 N at 1.74 Å. At a charge of 0, with one unpaired electron and 78% of the atoms' spin on two N, it has 3 N at 1.45 Å, where Si had 4 N at 1.74 Å (of which 1 N is now 2.30 Å away), and lies 0.3 Å off the site. At a charge of −1, it has 3 N at 1.47 to 1.52 Å, where Si had 4 N at 1.74 Å (of which 1 N is now 2.90 Å away), and lies 0.9 Å off the site. At a charge of −2, with one unpaired electron and 65% of the atoms' spin on one N, it has 2 N at 1.43 Å, where Si had 4 N at 1.74 Å (of which 2 N are now 2.34 to 3.00 Å away), and lies 1.1 Å off the site. At a charge of −3, it has 2 N at 1.49 Å, where Si had 4 N at 1.74 Å (of which 2 N are now 2.57 to 2.92 Å away), and lies 1.0 Å off the site, and one N atom has moved 0.7 Å away from the defect's site.", "The defect's own relaxation in HSE06 gained 0.01 eV at +1, 0.01 eV at 0, 0.01 eV at −1, 0.02 eV at −2 and 0.01 eV at −3.", "At a charge of +1 the defect can capture an electron from the conduction-band bottom, which frees 2.55 eV. The atoms then move, by 3.2 amu^½ Å in mass-weighted distance, and give 2.46 eV to phonons, so the emission peaks at 0.09 eV. Of that relaxation, 0.20 eV is the correction for the cell's size, mostly for the ions' polarisation beyond it. The motion and its forces are only those within the cell. By the forces that set off that motion, the phonons' mean energy is 38 meV, and so the Huang–Rhys factor is 64. That makes the band 0.72 eV wide at half its height in the cold, and 0.91 eV at 300 K. The two states' parabolas cross 0.00 eV up, which is the classical barrier to capture without light. Any error in HSE06's gap passes into these energies. Stiff modes rule the phonons' mean energy, so the Huang–Rhys factor is a lower bound. By these energies so much of what the capture frees goes to phonons that it would hardly give light, so its peak and width are only for information. In our one test, HSE06 put the emission of C in GaN 0.6 eV too low.", "That near the conduction-band bottom, and at so high a charge, (−2/−3) may not lie in the gap at all, given the error of the correction for the cell's size.", "HSE06 often makes so wide a gap too narrow, by a few tenths of an eV or, in the widest, by over 2 eV, so levels may lie further from one edge or both than is given, and one just inside the true gap may be missed."]}, "run_times": {"this_property": ["Our DFT code, r²SCAN single point (16 atoms, 72 k-points): 8 s on 4 vCPUs (Intel Xeon 6975P-C).", "Our DFT code, HSE06 single point with band energies (16 atoms, 36 k-points, bands at 8 k-points): 66 s on 16 vCPUs (AMD EPYC).", "Our DFT code, r²SCAN single point with band energies (16 atoms, 108 k-points, bands at 4 k-points): 10 s on 4 vCPUs (AMD EPYC).", "Our DFT code, r²SCAN DFPT Γ-point phonons, permittivity and Born charges with their ground state (16 atoms, 72 k-points, further k-points of its own for the field's response): 4 s on one H100 GPU.", "pydefect, finite-size charge corrections, 40 runs: 2 to 3 s each on 4 vCPUs, summing to 89 s.", "Its runs, timed or not, include those on the perfect crystal, and the semilocal search for the defect's structures."]}}